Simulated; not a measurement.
{"formula": "MgMnWO6", "space_group": "P4_2nm", "property": "band gap", "method": {"name": "HSE06, without phonons or spin–orbit coupling, but for the values that name the coupling", "program": "dft", "known_error": "In our tests on 44 magnetic insulators of 3d metals, HSE06 missed the measured gap, mostly an edge of absorption, by 0.7 eV on average, and was usually too wide."}, "notes": ["Whether the gap is direct is judged in the zone of the magnetic cell, which is twice as large as the crystal's primitive cell and folds its bands.", "That is with the moments along c, and is only an estimate, since a magnet's band edges may be other states in the two methods.", "The remaining notes are on the crystal's structure and ground state.", "r²SCAN+U can choose the wrong magnetic order, or give one to a crystal that really has none."], "values": {"band_gap_eV": 2.33, "gap_type": "direct", "least_direct_gap_eV": 2.33, "band_gap_with_spin_orbit_eV": 2.33, "sizes_of_the_largest_moments_within_atomic_spheres_μB": {"Mn": 2.62}}, "structure": {"cell": {"a": 4.582, "c": 8.852}, "sites": [["Mg", "2a", 0, 0, 0], ["Mn", "2a", 0, 0, 0.3293], ["W", "2a", 0, 0, 0.667], ["O", "4c", 0.1848, 0.1848, 0.4954], ["O", "4c", 0.2024, 0.2024, 0.1739], ["O", "4c", 0.2072, 0.2072, 0.8169]], "relaxed_in": "r²SCAN+U (U = 1.7 eV on Mn and 3 eV on W)", "starting_structure": "a calculated one from the Alexandria database"}, "ground_state": {"method": "r²SCAN+U", "program": "dft", "energy_above_hull_meV_per_atom": 61, "band_gap_eV": 1.38, "band_gap_with_spin_orbit_eV": 1.38, "magnetic_order": "antiferromagnetic"}, "notes_on_the_results": {"notes": ["Spin–orbit coupling doesn't change the gap in r²SCAN+U on this structure, and so is taken not to change HSE06's."]}, "run_times": {"this_property": ["HSE06 single point with band energies (36 atoms, 32 k-points, bands at 1 k-point, spin-polarised): 74 s on 16 vCPUs (AMD EPYC)."]}}